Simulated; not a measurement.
{"formula": "CaNbVO6", "space_group": "P-31c", "property": "Bader charges", "method": {"name": "r²SCAN, with Bader's analysis of the density", "program": "our DFT code", "known_error": "In our tests on over 100 crystals, our DFT code's and VASP's mean charges of an element differed by 0.01 e in the median, and by about 0.3 e at most, in perchlorates, where our DFT code's match a calculation with all the electrons."}, "notes": ["A Bader charge is not an oxidation state: in a salt it's usually smaller, and in an alloy it also counts how the atoms share the space.", "Our own script averages the atoms' charges, and gives any maximum of the density on a bond between two like atoms of a non-metal or metalloid to those atoms.", "The remaining notes are on the crystal's structure and ground state.", "In our tests on thirteen oxides of pentavalent V, the gap in r²SCAN was from 13% narrower than the measured one to 30% wider, and more often wider."], "structure": {"cell": {"a": 5.1, "c": 9.973}, "sites": [["Ca", "2b", 0, 0, 0], ["Nb", "2c", "1/3", "2/3", 0.25], ["V", "2d", "2/3", "1/3", 0.25], ["O", "12i", 0.0154, 0.3804, 0.644]], "relaxed_in": "r²SCAN", "starting_structure": "a calculated one from the Alexandria database"}, "values": {"mean_charges_e": {"Ca": 1.68, "Nb": 2.86, "V": 2.38, "O": -1.15}, "mean_basin_volumes_Å3": {"Ca": 12.3, "Nb": 8.9, "V": 6.1, "O": 14.2}}, "ground_state": {"method": "r²SCAN", "program": "our DFT code", "energy_above_hull_meV_per_atom": 85, "magnetic_order": "none"}, "run_times": {"this_property": ["Our DFT code, r²SCAN single point with Bader charges (18 atoms, 256 k-points): 22 s on 4 vCPUs (AMD EPYC)."]}}